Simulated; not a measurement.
{"formula": "KNd(SO4)2", "space_group": "P-1", "property": "phonon spectrum", "method": {"name": "harmonic phonons by finite displacements in r²SCAN", "program": "Our DFT code for the forces and phonopy 4.13 for the interpolation, with our own scripts for the force constants and sums", "known_error": "In our tests of r²SCAN on insulators without moments, the highest optical frequency at Γ, without any longitudinal shift, was typically 1.3% from the measured one (91 crystals) and the entropy at 298 K 1.2% (62), with nine in ten within about 6 and 4%, but one soft polar mode was 30% too low."}, "notes": ["The force constants are from frozen waves at 8 distinct wavevectors, on a superlattice that is at least 10 Å across.", "The LO–TO splitting is from Born charges and ε∞ found by perturbation theory in our DFT code with r²SCAN.", "The optical frequencies at Γ are without the shift of the longitudinal modes.", "The sums over the modes are given whether or not the crystal survives to each temperature, and leave out anharmonicity and thermal expansion.", "The sums also lack the part of the 4f electrons that are held in the core.", "An instability between the calculated wavevectors could be missed, as could a weak one to a uniform strain.", "The Debye temperature is that of a Debye spectrum with the same mean frequency, and can lie far from the usual one, which rests on the sound waves.", "The dispersion's lines are in the reciprocal axes of the conventional cell, and run from Γ up to the wave that doubles the primitive cell. A point with * is interpolated, which is least sure for the lowest branches, and can make a real mode imaginary. At ζ = 0 the longitudinal modes have their shift for that direction.", "Wavevectors q are in the reciprocal axes of the conventional cell.", "Our tests of these vibrations against measurement had no crystal with a partly filled 4f shell in the core.", "The remaining notes are on the crystal's structure and ground state.", "Nd is calculated as trivalent, with its 4f electrons held in the core, so their moment and levels are left out. Its PAW file is pslibrary's, regenerated with an added f projector that was set by agreement with VASP.", "The gap in r²SCAN is usually too narrow, but the 4f levels that are left out, above all Pr's and Tb's, can really lie inside a wide gap, and make the real one narrower still."], "structure": {"cell": {"a": 5.427, "b": 6.955, "c": 8.447, "alpha": 86.06, "beta": 88.56, "gamma": 88.26}, "sites": [["K", "2i", 0.2487, 0.1512, 0.3131], ["Nd", "2i", 0.185, 0.3187, 0.7961], ["S", "2i", 0.2581, 0.6731, 0.4309], ["S", "2i", 0.2788, 0.8014, 0.954], ["O", "2i", 0.037, 0.8061, 0.4248], ["O", "2i", 0.123, 0.6395, 0.9136], ["O", "2i", 0.164, 0.8783, 0.0978], ["O", "2i", 0.2225, 0.5359, 0.3069], ["O", "2i", 0.2758, 0.5773, 0.5904], ["O", "2i", 0.288, 0.9507, 0.8222], ["O", "2i", 0.4673, 0.2737, 0.0136], ["O", "2i", 0.4828, 0.7848, 0.3927]], "relaxed_in": "r²SCAN", "starting_structure": "a calculated one from the Materials Project"}, "values": {"has_imaginary_modes": false, "highest_frequency_cm-1": 1260, "optical_frequencies_at_gamma_cm-1": [65, 85, 90, 96, 96, 98, 111, 115, 128, 131, 137, 148, 151, 152, 156, 158, 165, 173, 175, 179, 192, 195, 200, 204, 208, 214, 218, 220, 222, 230, 237, 254, 255, 432, 434, 442, 459, 467, 469, 474, 492, 586, 594, 596, 600, 609, 610, 616, 623, 637, 642, 651, 655, 989, 993, 996, 1004, 1063, 1073, 1081, 1083, 1098, 1102, 1108, 1123, 1146, 1151, 1156, 1230], "highest_longitudinal_frequency_at_gamma_cm-1": 1260, "frequencies_at_zone_boundary_cm-1": {"q = (0, 0, 1/2)": [28, 48, 50, 63, 72, 84, 89, 97, 110, 110, 124, 127, 128, 137, 145, 146, 152, 152, 162, 165, 171, 179, 186, 188, 196, 200, 206, 207, 209, 216, 237, 241, 242, 246, 252, 267, 432, 438, 441, 455, 468, 470, 475, 491, 592, 593, 596, 601, 609, 611, 615, 623, 644, 646, 655, 656, 989, 993, 997, 1004, 1072, 1072, 1082, 1085, 1099, 1100, 1112, 1127, 1143, 1149, 1220, 1250], "q = (0, 1/2, 1/2)": [30, 47, 70, 77, 82, 89, 94, 103, 111, 114, 127, 131, 132, 138, 145, 147, 153, 164, 164, 171, 172, 185, 185, 187, 188, 195, 203, 211, 214, 220, 224, 226, 233, 241, 248, 259, 432, 437, 438, 454, 463, 473, 475, 491, 589, 596, 597, 605, 610, 615, 615, 621, 640, 646, 654, 654, 989, 993, 1000, 1000, 1073, 1078, 1084, 1086, 1105, 1110, 1126, 1131, 1139, 1150, 1172, 1249], "q = (1/2, 0, 0)": [31, 61, 76, 77, 87, 94, 95, 97, 108, 111, 118, 127, 134, 142, 146, 146, 147, 159, 160, 166, 176, 182, 184, 187, 194, 197, 206, 210, 216, 217, 226, 235, 242, 244, 249, 262, 424, 440, 442, 454, 467, 468, 490, 493, 589, 594, 599, 601, 610, 614, 615, 620, 641, 646, 648, 655, 988, 990, 999, 1001, 1071, 1082, 1085, 1098, 1111, 1114, 1115, 1139, 1147, 1167, 1200, 1202], "q = (1/2, 1/2, 0)": [43, 71, 76, 83, 88, 88, 94, 99, 109, 115, 130, 131, 136, 141, 142, 145, 146, 158, 163, 170, 171, 181, 189, 190, 193, 199, 205, 206, 218, 221, 229, 230, 238, 243, 247, 266, 424, 435, 448, 449, 467, 470, 486, 494, 589, 589, 599, 600, 609, 612, 617, 622, 642, 644, 650, 652, 988, 991, 998, 1000, 1062, 1072, 1093, 1097, 1102, 1106, 1124, 1140, 1158, 1162, 1202, 1208], "q = (1/2, 0, 1/2)": [46, 57, 63, 75, 80, 84, 90, 101, 104, 120, 126, 128, 137, 139, 143, 151, 155, 158, 162, 169, 175, 182, 184, 188, 195, 196, 206, 207, 215, 216, 224, 228, 237, 247, 250, 264, 426, 437, 446, 449, 469, 471, 488, 490, 591, 592, 601, 602, 610, 612, 616, 619, 643, 646, 649, 654, 988, 990, 999, 1001, 1077, 1085, 1086, 1099, 1108, 1109, 1121, 1133, 1156, 1160, 1190, 1211], "q = (0, 1/2, 0)": [54, 57, 59, 73, 79, 87, 99, 107, 108, 112, 122, 134, 138, 138, 143, 148, 151, 158, 158, 166, 172, 180, 185, 188, 193, 201, 201, 210, 211, 218, 229, 231, 234, 243, 247, 258, 430, 435, 444, 456, 464, 471, 478, 491, 591, 592, 597, 605, 611, 614, 620, 622, 637, 641, 653, 654, 989, 993, 1000, 1000, 1072, 1074, 1078, 1087, 1103, 1104, 1122, 1128, 1156, 1158, 1205, 1219], "q = (1/2, 1/2, 1/2)": [63, 67, 68, 82, 93, 95, 101, 106, 108, 115, 127, 130, 136, 140, 145, 150, 150, 157, 164, 166, 174, 176, 182, 187, 191, 197, 202, 203, 213, 220, 228, 236, 241, 241, 248, 266, 425, 436, 447, 449, 468, 471, 486, 490, 589, 596, 596, 600, 608, 613, 617, 621, 643, 647, 647, 653, 988, 990, 998, 1000, 1063, 1073, 1090, 1092, 1108, 1122, 1127, 1147, 1152, 1152, 1191, 1212]}, "dispersion_cm-1": {"(ζ, 0, 0)": {"ζ = 0": [0, 0, 0, 65, 85, 92, 96, 97, 106, 113, 115, 128, 131, 143, 148, 151, 152, 157, 158, 165, 173, 179, 192, 192, 195, 200, 204, 210, 215, 218, 222, 222, 237, 254, 255, 276, 432, 435, 442, 459, 467, 469, 474, 492, 587, 594, 600, 603, 609, 614, 616, 623, 639, 642, 655, 658, 989, 993, 996, 1004, 1068, 1081, 1083, 1085, 1098, 1102, 1123, 1146, 1151, 1156, 1201, 1230], "ζ = 1/4*": [32, 44, 59, 67, 80, 91, 97, 101, 109, 115, 118, 126, 130, 139, 144, 148, 154, 159, 160, 169, 171, 180, 185, 187, 198, 201, 207, 210, 213, 216, 221, 228, 237, 252, 258, 265, 427, 436, 444, 457, 467, 469, 482, 493, 587, 594, 599, 602, 610, 613, 617, 621, 640, 645, 651, 657, 988, 992, 997, 1003, 1070, 1082, 1086, 1090, 1103, 1108, 1122, 1145, 1150, 1156, 1202, 1216], "ζ = 1/2": [31, 61, 76, 77, 87, 94, 95, 97, 108, 111, 118, 127, 134, 142, 146, 146, 147, 159, 160, 166, 176, 182, 184, 187, 194, 197, 206, 210, 216, 217, 226, 235, 242, 244, 249, 262, 424, 440, 442, 454, 467, 468, 490, 493, 589, 594, 599, 601, 610, 614, 615, 620, 641, 646, 648, 655, 988, 990, 999, 1001, 1071, 1082, 1085, 1098, 1111, 1114, 1115, 1139, 1147, 1167, 1200, 1202]}, "(0, ζ, 0)": {"ζ = 0": [0, 0, 0, 65, 85, 90, 96, 97, 101, 111, 115, 128, 131, 142, 151, 152, 155, 158, 164, 168, 173, 175, 179, 192, 200, 204, 205, 208, 218, 219, 222, 230, 237, 244, 254, 264, 432, 435, 442, 459, 467, 469, 474, 492, 588, 594, 597, 603, 609, 616, 618, 623, 637, 642, 651, 655, 989, 993, 998, 1004, 1066, 1078, 1081, 1083, 1102, 1107, 1123, 1128, 1146, 1156, 1204, 1232], "ζ = 1/4*": [31, 33, 59, 70, 80, 90, 92, 98, 106, 111, 118, 129, 138, 143, 149, 151, 154, 157, 163, 165, 169, 176, 185, 187, 193, 205, 208, 209, 212, 218, 225, 231, 237, 243, 251, 261, 431, 435, 443, 458, 465, 471, 476, 491, 589, 593, 597, 604, 610, 614, 619, 622, 637, 642, 652, 655, 989, 993, 999, 1003, 1069, 1076, 1079, 1085, 1102, 1106, 1122, 1129, 1150, 1158, 1204, 1226], "ζ = 1/2": [54, 57, 59, 73, 79, 87, 99, 107, 108, 112, 122, 134, 138, 138, 143, 148, 151, 158, 158, 166, 172, 180, 185, 188, 193, 201, 201, 210, 211, 218, 229, 231, 234, 243, 247, 258, 430, 435, 444, 456, 464, 471, 478, 491, 591, 592, 597, 605, 611, 614, 620, 622, 637, 641, 653, 654, 989, 993, 1000, 1000, 1072, 1074, 1078, 1087, 1103, 1104, 1122, 1128, 1156, 1158, 1205, 1219]}, "(0, 0, ζ)": {"ζ = 0": [0, 0, 0, 65, 85, 91, 96, 97, 104, 115, 116, 130, 131, 137, 149, 151, 152, 158, 159, 169, 173, 179, 183, 192, 195, 200, 204, 210, 218, 219, 222, 229, 237, 250, 254, 271, 432, 435, 442, 459, 467, 470, 474, 492, 589, 594, 597, 600, 609, 611, 616, 623, 642, 646, 655, 656, 989, 993, 996, 1004, 1070, 1076, 1081, 1083, 1098, 1102, 1108, 1123, 1146, 1156, 1218, 1250], "ζ = 1/4*": [22, 29, 33, 66, 78, 88, 90, 97, 108, 113, 119, 127, 131, 139, 145, 148, 152, 158, 163, 166, 170, 179, 184, 190, 195, 200, 204, 210, 212, 217, 232, 234, 239, 249, 253, 269, 432, 436, 442, 457, 467, 470, 475, 492, 590, 595, 596, 600, 609, 611, 615, 623, 643, 646, 655, 656, 989, 993, 996, 1004, 1070, 1074, 1081, 1084, 1098, 1101, 1110, 1125, 1145, 1152, 1219, 1250], "ζ = 1/2": [28, 48, 50, 63, 72, 84, 89, 97, 110, 110, 124, 127, 128, 137, 145, 146, 152, 152, 162, 165, 171, 179, 186, 188, 196, 200, 206, 207, 209, 216, 237, 241, 242, 246, 252, 267, 432, 438, 441, 455, 468, 470, 475, 491, 592, 593, 596, 601, 609, 611, 615, 623, 644, 646, 655, 656, 989, 993, 997, 1004, 1072, 1072, 1082, 1085, 1099, 1100, 1112, 1127, 1143, 1149, 1220, 1250]}}, "density_of_states": {"bin_width_cm-1": 100, "percent_of_modes": [10, 25, 14, 0, 11, 4, 13, 0, 0, 4, 7, 9, 2]}, "mean_frequency_cm-1": 476, "mean_frequency_by_element_cm-1": {"K": 135, "Nd": 126, "S": 688, "O": 510}, "debye_temperature_of_the_mean_frequency_K": 914, "widest_gap_cm-1": 327, "branch_groups": [{"branches": 36, "range_cm-1": [0, 278], "kinetic_energy_percent": {"O": 56, "K": 17, "Nd": 17, "S": 11}}, {"branches": 8, "range_cm-1": [424, 494], "kinetic_energy_percent": {"O": 99}}, {"branches": 8, "range_cm-1": [586, 625], "kinetic_energy_percent": {"O": 79, "S": 21}}, {"branches": 4, "range_cm-1": [637, 660], "kinetic_energy_percent": {"O": 78, "S": 21}}, {"branches": 4, "range_cm-1": [987, 1004], "kinetic_energy_percent": {"O": 99}}, {"branches": 12, "range_cm-1": [1061, 1260], "kinetic_energy_percent": {"O": 56, "S": 44}}], "zero_point_energy_meV_per_atom": 88.6, "vibrational_free_energy_meV_per_atom": {"50 K": 88, "100 K": 86, "200 K": 76, "298 K": 59, "600 K": -24, "1000 K": -186}, "vibrational_entropy_J_per_K_mol_atoms": {"50 K": 1.8, "100 K": 6.0, "200 K": 13.5, "298 K": 19.5, "600 K": 32.9, "1000 K": 44.5}, "isochoric_heat_capacity_J_per_K_mol_atoms": {"50 K": 3.7, "100 K": 8.4, "200 K": 13.4, "298 K": 16.6, "600 K": 21.5, "1000 K": 23.5}, "isochoric_specific_heat_at_298_K_J_per_g_K": 0.529, "mean_on_site_force_constant_N_per_m": {"K": 47, "Nd": 189, "S": 1239, "O": 362}, "rms_displacement_along_one_axis_at_298_K_Å": {"K": 0.131, "Nd": 0.101, "S": 0.09, "O": 0.12}, "rms_displacement_along_one_axis_at_0_K_Å": {"K": 0.061, "Nd": 0.037, "S": 0.042, "O": 0.063}, "rms_displacement_by_axis_at_298_K_Å": {"K": {"a": 0.152, "b": 0.107, "c": 0.131}, "Nd": {"a": 0.105, "b": 0.086, "c": 0.109}, "S": {"a": 0.087, "b": 0.086, "c": 0.098}, "O": {"a": 0.118, "b": 0.116, "c": 0.127}}}, "ground_state": {"method": "r²SCAN", "program": "our DFT code", "energy_above_hull_meV_per_atom": 5, "magnetic_order_without_4f_moments": "none"}, "notes_on_the_results": {"notes": ["The zone's boundary is listed only where a wave doubles the cell. The softest mode there has 48% of its kinetic energy on Nd, 34% on O and 12% on S. O moves furthest.", "The remaining notes are on the crystal's structure and ground state.", "The crystal lies 5 meV per atom above another structure of this formula, a measured one (COD 1540153) in space group P2_1/c."]}, "run_times": {"this_property": ["Our DFT code, r²SCAN single point, 334 runs: from 10 s (24 atoms, 48 k-points) to 42 s (48 atoms, 24 k-points) on 16 vCPUs (AMD EPYC), summing to 2.2 h.", "Our DFT code, r²SCAN DFPT permittivity and Born charges with their ground state (24 atoms, 36 k-points): 1.8 min on 16 vCPUs (AMD EPYC).", "phonopy, phonon spectrum and thermal properties from given force constants (24 atoms): 10 s on 4 vCPUs (AMD EPYC).", "phonopy, phonon density of states from given force constants (24 atoms): 4 s on 4 vCPUs (AMD EPYC).", "phonopy, phonon dispersion from given force constants (24 atoms): 2 s on 4 vCPUs (AMD EPYC).", "Together these used 36 vCPU-hours."]}}